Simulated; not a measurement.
{"formula": "Hf3ZrO8", "space_group": "I-42m", "property": "point defect", "of": {"defect": "Al on Hf's site", "site": ["Hf", "2a", 0, 0, 0]}, "method": {"name": "HSE06 supercell at one k-point, with the atoms relaxed from where r²SCAN left them after a search in PBEsol, and corrected for its size, with r²SCAN's changes of energy in a larger supercell of 144 atoms", "program": "VASP 6.6.1, with our DFT code for the band gap and the permittivities, and pydefect 0.10.1 for the correction", "known_error": "Only two deep acceptors' levels were checked, which were 0.06 and 0.13 eV deeper than measured; those tests had no larger supercell and no relaxation in the hybrid."}, "notes": ["This Al has no valence electron left to give once the defect's charge is −1, so at +1 the further holes are on the host's atoms, some of which may have formed a new bond. Only the nearest neighbours are listed, so longer bonds may be left out. An element's sites are numbered in the order in which the structure lists them.", "The remaining notes are on the crystal's structure and ground state.", "The gap in r²SCAN is typically 20 to 30% too narrow, by our tests."], "caution": "Some of these results are doubtful; see the notes after them.", "structure": {"cell": {"a": 5.067, "c": 10.419}, "sites": [["Hf", "2a", 0, 0, 0], ["Hf", "4d", 0, 0.5, 0.25], ["Zr", "2b", 0, 0, 0.5], ["O", "8i", 0.2487, 0.2487, 0.0985], ["O", "8i", 0.2498, 0.2498, 0.3478]], "relaxed_in": "r²SCAN", "starting_structure": "an ordered model of a disordered alloy, made by putting other elements into a structure from the Materials Project or the Crystallography Open Database and relaxing it with the learned potential PET-OMat"}, "values": {"host_band_gap_eV": 6.17, "stable_charges": [1, -1], "transition_levels": [{"charges": "+1/-1", "above_valence_band_eV": 1.56, "below_conduction_band_eV": 4.62}]}, "ground_state": {"method": "r²SCAN", "program": "our DFT code", "energy_above_hull_meV_per_atom": 43, "magnetic_order": "none"}, "notes_on_the_results": {"notes": ["Charges from +1 to −1 were calculated, in a supercell of 60 atoms whose images lie 9.6 Å apart. There, at one mean-value k-point, away from Γ, VASP relaxed 24 defect structures with PBEsol, and then, with r²SCAN, the best at each charge that the defect held. A relaxation stops, often at its first step in the second functional, once it is predicted to gain under 4 meV more in the first or 8 meV in the second, and that gain is counted. One that runs out of steps may have up to 50 meV left. The size correction (after Kumagai and Oba) uses a static permittivity of 17 to 129 by axis. Each of two sites of Hf had its own search through the charges. The numbers here are for the site Hf1, on which the defect costs least in r²SCAN, to within 0.05 eV, at a charge of +1.", "VASP then relaxed the perfect cell and three of the defect's structures in HSE06, on the same lattice. The perfect cell's atoms hardly moved. The valence-band top is the perfect cell's highest level, moved by r²SCAN's step from its k-point to the true top. The gap of 6.17 eV is HSE06's by our DFT code on r²SCAN's structure, plus the 0.02 eV by which relaxing widened it at the cell's k-point. These values leave out spin–orbit coupling, which hardly changes the ground state's gap.", "With r²SCAN, VASP also relaxed the states that are stable or nearly so in a larger supercell, of 144 atoms whose images lie 11.9 Å apart, and corrected them likewise. That changed their energies by −0.18 eV at +1, −0.11 eV at 0 and +0.05 eV at −1. HSE06 wasn't run in that cell, and its energies at those charges are given the same changes. A still larger cell might move a level by up to as much again, either way.", "As the Fermi level rises through the gap, the defect's charge goes from +1 to −1. (+1/−1) lies 1.56 eV above the valence-band top and 4.62 eV below the conduction-band bottom. It takes more than one electron at once (negative U), and there the charge 0 lies 0.57 eV higher.", "Counting from the valence-band top, the study from r²SCAN's energies, in HSE06's gap of 6.15 eV on r²SCAN's structure, has (+1/−1) at 1.38 eV.", "At a charge of −1, it has 4 O at 1.84 Å, where Hf had 8 O at 2.06 to 2.40 Å (of which 4 O are now 2.67 Å away). At a charge of +1, it has 6 O at 1.81 to 2.52 Å, where Hf had 8 O at 2.06 to 2.40 Å (of which 2 O are now 2.81 to 2.88 Å away), and lies 0.6 Å off the site, and one O atom has moved 1.2 Å off its site.", "The defect's own relaxation in HSE06 gained 0.03 eV at +1, 0.03 eV at 0 and 0.01 eV at −1.", "The levels on the other site are only for information, and are from r²SCAN's energies in the first supercell, counted from HSE06's valence-band top. On Hf2 it costs 0.05 eV more in mid-gap, and has (+1/−1) at 1.25 eV.", "HSE06 often makes so wide a gap too narrow, by a few tenths of an eV or, in the widest, by over 2 eV, so levels may lie further from one edge or both than is given, and one just inside the true gap may be missed."]}, "run_times": {"this_property": ["Our DFT code, HSE06 single point with band energies (12 atoms, 75 k-points, bands at 6 k-points): 74 s on 16 vCPUs (AMD EPYC).", "Our DFT code, r²SCAN single point with band energies (12 atoms, 147 k-points, bands at 4 k-points): 9 s on 4 vCPUs (AMD EPYC).", "Our DFT code, r²SCAN DFPT Γ-point phonons, permittivity and Born charges with their ground state (12 atoms, 75 k-points, further k-points of its own for the field's response): 20 s on 16 vCPUs (AMD EPYC).", "pydefect, finite-size charge corrections, 24 runs: 2 to 5 s each on 4 vCPUs, summing to 55 s.", "Its runs, timed or not, include those on the perfect crystal, and the semilocal search for the defect's structures."]}}